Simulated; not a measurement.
{"formula": "BaSrF4", "space_group": "P4/mmm", "property": "band gap", "method": {"name": "HSE06, without phonons or spin–orbit coupling, but for the values that name the coupling", "program": "dft"}, "values": {"band_gap_eV": 8.53, "gap_type": "indirect", "valence_top_at": "X", "conduction_bottom_at": "Γ", "least_direct_gap_eV": 8.75, "least_direct_gap_at": "Γ", "band_gap_with_spin_orbit_eV": 8.52}, "structure": {"cell": {"a": 4.224, "c": 6.039}, "sites": [["Ba", "1a", 0, 0, 0], ["Sr", "1d", 0.5, 0.5, 0.5], ["F", "4i", 0, 0.5, 0.2649]], "relaxed_in": "r²SCAN", "starting_structure": "a calculated one from the Open Quantum Materials Database"}, "ground_state": {"method": "r²SCAN", "program": "dft", "energy_above_hull_meV_per_atom": 17, "band_gap_eV": 7.14, "magnetic_order": "none"}, "notes_on_the_results": {"notes": ["The gap with spin–orbit coupling is HSE06's, less the 0.01 eV that the coupling takes from the gap in r²SCAN on this structure."], "on_the_method": {"known_error": "In our tests on 19 halides to which it gave over 6 eV, HSE06 was 2 eV narrower than the measured gap on average."}}, "run_times": {"this_property": ["HSE06 single point with band energies (6 atoms, 75 k-points, bands at 6 k-points): 10 s on 16 vCPUs (AMD EPYC).", "r²SCAN+SOC single point with band energies (6 atoms, 96 k-points, with a search for the band edges over many further k-points): 6 s on 16 vCPUs (AMD EPYC).", "Together these used 4.3 vCPU-minutes.", "Of these, the runs added for a study of the band edges with spin–orbit coupling (methods run: r²SCAN+SOC) used 96 vCPU-seconds.", "A calculation may also rest on runs that weren't added for it."]}}